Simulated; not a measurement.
{"material": "amorphous SiO₂/largely crystalline HfO₂ with an oxide layer of Tm", "family": "dipole layers between amorphous silica and largely crystalline hafnia", "design": {"dopant": "Tm", "codopant": null, "share": 50}, "added_cations_1e14_per_cm2": {"Tm": 7.26}, "method": "Learned potentials made this structure. NEP89 quenched the two films, and PET-MAD relaxed them, and then, with every mass set to 25 u, melted the middle of the stack at 5000 K, held it at 3200 K for 4.5 ps, cooled it to 1400 K in 9 ps and then to 100 K, and relaxed it. r²SCAN in our DFT code at 500 eV (PAW, Γ point, dipole correction) then relaxed it for up to 12 steps, towards 0.12 eV/Å. Atoms tagged 0 stayed where the potentials put them, and those tagged 2 moved as one body. The undoped stacks' and crystalline oxides' values were calculated beforehand in our DFT code, with the same PAW files. A threshold shift is the vacuum step of a blank, which is the same stack with a layer of HfO₂, less this stack's. The learned potential is poor for open 4f shells, so it melted Lu in place of Tm, and only the DFT relaxation tells the two apart. There Tm is trivalent, with its 4f electrons held in the core, so their levels are left out of the gap.", "check_against_measurements": "This method missed its check: for six elements, differences between mean shifts were 0.32 V off, where 0.25 was allowed and predicting no change gives 0.44. That supports a large change's direction, and not its size. The other quantities are unchecked. No measured shift was compared for Tm.", "limits": "There is no silicon channel, gate metal or fixed charge, and the layer was put at the interface by hand. The potentials have no explicit long-range electrostatics. PET-MAD's energies favour large dipoles more than r²SCAN's do, so it probably exaggerates differences between layers. The slab's free faces can set its gap. The melt's height is fixed by an assumed volume for each oxide, which the added thickness mostly repeats.", "note": "This is one small glass. Its step scatters from glass to glass by 0.6 to 1.2 V, depending on the layer, so only the mean of many is a prediction. A state's shares are as our DFT code divides it among the atoms, and another division would give other shares.", "caution": "Some of these results are doubtful; see the notes after them.", "zero_of_the_shifts": "The blank only adds HfO₂ to HfO₂, which should shift nothing, yet its vacuum step lies 0.26 ± 0.05 V from that of the stack with no layer, for an unknown cause. So the zero of these shifts is unsure by about that much, and those from the blank were mostly more negative than the measured ones.", "threshold_shift_of_all_cells_V": {"mean": -0.266, "standard_error": 0.083, "cells": 126, "mean_from_the_stack_with_no_layer": -0.01}, "r2SCAN": {"vacuum_step_hafnia_less_silica_eV": -1.764, "slab_gap_eV": 4.02, "highest_filled_state_shares": {"Si": 0.03, "O": 0.95, "Hf": 0.0, "Tm": 0.02}, "lowest_empty_state_shares": {"Si": 0.0, "O": 0.4, "Hf": 0.6, "Tm": 0.0}, "threshold_shift_V": 1.143, "largest_force_left_eV_per_angstrom": 0.099, "dopants": {"Tm": {"effective_coordination_number": 4.95, "oxygen_bond_angstrom": 2.212, "share_of_its_oxygens_on_Si": 0.72, "share_of_its_oxygens_on_Hf": 0.28}}, "Si_O_Si_bridges": 39, "oxygens_on_one_Si": 18, "O_O_bonds": 0}, "structure_from_the_learned_potentials": {"cell_angstrom": [10.5, 10.5, 30.0], "elements": "Si O O Si Si O O O O Si O O O Si O Si O Si O O O O Si O Si Si Si Si O O Si O O O Si Si Si Si O O O O Si O O O Si O O O O O O O O Si O O O O O O O O O Si O Si O Si O Si O O O Hf O O Hf O Hf Hf Hf O O Hf Hf O Hf O O O Hf O Hf O O O O O Hf Hf O O Hf O Hf O O O O O O Hf Hf O O Hf O O O O O Hf O Hf O O O Hf O Hf O O O Hf Hf O O Hf O O O O O Tm O O Tm O Tm O O O Tm Tm O O Tm O O O Tm Tm", "tags": "01111010111010101101110001110011001101001000010100111111110111100010000121221121212121122221121111212221221111211112212212112222221221121211212111111111111111111111", "positions_angstrom": [[6.169, 8.598, 8.87], [0.21, 9.969, 12.314], [9.904, 3.177, 10.03], [9.463, 9.853, 11.25], [6.288, 7.586, 14.449], [3.147, 6.063, 7.111], [3.096, 5.735, 11.351], [7.966, 6.501, 6.368], [5.475, 8.049, 10.268], [7.342, 9.901, 16.253], [3.79, 4.85, 13.811], [3.481, 0.656, 8.531], [5.618, 5.821, 12.012], [1.668, 5.991, 7.801], [8.091, 9.559, 11.955], [1.436, 3.488, 6.502], [4.696, 3.56, 11.732], [2.519, 4.362, 14.784], [7.749, 8.847, 9.062], [8.798, 3.878, 14.543], [5.044, 1.238, 10.554], [1.496, 7.654, 11.978], [9.06, 3.06, 6.848], [9.16, 4.525, 7.492], [2.323, 1.757, 8.719], [10.011, 4.026, 11.407], [4.181, 5.022, 12.249], [1.672, 6.387, 10.92], [2.502, 4.258, 5.489], [5.231, 5.897, 5.711], [8.649, 7.726, 9.81], [8.575, 4.564, 11.78], [0.892, 1.212, 9.24], [1.892, 6.64, 9.281], [6.232, 7.292, 11.498], [9.338, 2.524, 13.825], [6.396, 6.218, 6.855], [5.785, 1.823, 15.203], [6.425, 4.864, 7.792], [9.197, 1.808, 7.881], [6.068, 8.14, 12.879], [5.918, 7.503, 7.711], [6.14, 3.351, 7.215], [2.119, 2.193, 7.166], [5.834, 2.175, 8.285], [3.043, 2.826, 9.74], [3.899, 4.96, 6.138], [5.238, 1.132, 13.857], [10.445, 3.09, 5.907], [4.702, 3.563, 6.466], [0.025, 7.917, 14.295], [2.82, 1.646, 12.028], [0.536, 5.269, 11.144], [10.479, 2.937, 12.612], [4.912, 7.566, 15.222], [3.876, 2.286, 11.07], [6.254, 3.35, 14.953], [9.182, 0.645, 10.324], [7.493, 2.953, 6.333], [2.606, 4.987, 16.324], [7.715, 6.986, 10.926], [9.907, 8.522, 10.408], [0.49, 3.511, 18.825], [9.209, 6.753, 8.699], [0.376, 6.528, 6.881], [5.028, 0.92, 8.949], [6.037, 9.629, 17.115], [9.854, 1.72, 9.364], [5.696, 10.062, 8.449], [9.309, 6.097, 7.251], [1.32, 4.409, 7.862], [0.914, 8.676, 13.143], [7.381, 10.18, 22.693], [7.2, 0.866, 15.489], [2.127, 2.444, 24.459], [5.632, 3.816, 22.984], [7.249, 8.897, 14.918], [7.357, 0.708, 18.816], [3.883, 6.399, 24.086], [2.121, 6.279, 20.773], [2.131, 3.814, 22.986], [5.668, 10.014, 19.075], [9.13, 9.066, 22.986], [5.662, 1.034, 20.576], [5.634, 5.254, 24.51], [7.388, 2.202, 20.229], [0.423, 7.498, 20.365], [7.38, 7.654, 22.502], [0.383, 6.401, 24.086], [0.378, 7.653, 22.502], [9.131, 7.695, 24.459], [5.601, 6.261, 20.564], [2.28, 9.949, 18.959], [5.633, 0.004, 24.509], [2.105, 4.85, 19.319], [5.532, 5.344, 17.09], [5.595, 3.517, 20.712], [9.108, 3.555, 20.774], [2.128, 7.694, 24.461], [1.188, 5.011, 14.199], [2.13, 9.065, 22.988], [7.383, 6.4, 24.085], [3.876, 7.653, 22.503], [1.696, 7.7, 16.517], [0.381, 1.151, 24.084], [0.381, 10.178, 22.696], [0.366, 2.311, 20.437], [2.473, 2.731, 14.976], [1.948, 1.051, 20.2], [9.297, 5.306, 16.965], [0.377, 2.402, 22.5], [7.38, 8.663, 19.038], [7.43, 5.954, 18.897], [9.23, 4.926, 18.97], [7.407, 7.295, 20.444], [9.131, 0.004, 24.51], [3.874, 2.402, 22.5], [5.681, 4.873, 19.009], [0.383, 4.93, 22.696], [2.132, 0.003, 24.51], [2.152, 3.547, 20.898], [5.628, 2.446, 24.455], [9.24, 6.298, 20.547], [3.883, 7.403, 20.414], [2.134, 5.252, 24.511], [3.882, 1.152, 24.084], [9.128, 2.446, 24.455], [3.881, 4.929, 22.696], [5.629, 7.695, 24.458], [9.131, 3.816, 22.984], [7.392, 3.516, 18.675], [7.382, 1.152, 24.082], [3.88, 10.178, 22.696], [1.769, 0.334, 17.182], [3.853, 8.6, 18.7], [5.63, 9.066, 22.985], [3.932, 2.111, 20.368], [7.377, 2.405, 22.499], [3.646, 3.388, 18.78], [8.956, 9.891, 19.043], [9.132, 5.254, 24.51], [9.178, 8.809, 20.838], [7.382, 4.931, 22.694], [0.367, 9.034, 18.827], [9.362, 1.039, 20.177], [7.366, 4.78, 16.131], [3.75, 5.979, 18.861], [3.948, 0.704, 18.793], [3.769, 6.846, 16.784], [2.17, 8.817, 20.783], [6.977, 0.106, 13.307], [10.152, 1.382, 14.618], [7.083, 6.158, 14.474], [4.893, 1.76, 16.507], [0.395, 6.166, 15.714], [0.607, 9.434, 16.001], [8.87, 9.734, 16.884], [7.989, 2.0, 13.029], [3.031, 2.138, 17.05], [5.529, 8.801, 20.814], [1.808, 9.679, 14.119], [0.546, 6.093, 18.817], [1.544, 1.292, 13.55], [7.087, 4.152, 13.072]]}, "structure_after_r2SCAN": {"cell_angstrom": [10.5, 10.5, 30.0], "elements": "Si O O Si Si O O O O Si O O O Si O Si O Si O O O O Si O Si Si Si Si O O Si O O O Si Si Si Si O O O O Si O O O Si O O O O O O O O Si O O O O O O O O O Si O Si O Si O Si O O O Hf O O Hf O Hf Hf Hf O O Hf Hf O Hf O O O Hf O Hf O O O O O Hf Hf O O Hf O Hf O O O O O O Hf Hf O O Hf O O O O O Hf O Hf O O O Hf O Hf O O O Hf Hf O O Hf O O O O O Tm O O Tm O Tm O O O Tm Tm O O Tm O O O Tm Tm", "tags": "01111010111010101101110001110011001101001000010100111111110111100010000121221121212121122221121111212221221111211112212212112222221221121211212111111111111111111111", "positions_angstrom": [[6.169, 8.598, 8.87], [0.307, 10.05, 12.194], [9.902, 3.169, 10.049], [9.501, 9.872, 11.22], [6.264, 7.585, 14.374], [3.147, 6.063, 7.111], [3.129, 5.777, 11.276], [7.966, 6.501, 6.368], [5.47, 8.049, 10.254], [7.209, 9.966, 16.131], [3.719, 4.961, 13.754], [3.481, 0.656, 8.531], [5.627, 5.822, 11.97], [1.668, 5.991, 7.801], [8.195, 9.548, 12.027], [1.436, 3.488, 6.502], [4.667, 3.579, 11.73], [2.404, 4.538, 14.679], [7.749, 8.847, 9.062], [8.712, 3.754, 14.577], [5.058, 1.253, 10.556], [1.505, 7.672, 11.959], [9.06, 3.06, 6.848], [9.16, 4.525, 7.492], [2.323, 1.757, 8.719], [10.024, 4.021, 11.425], [4.171, 5.063, 12.208], [1.674, 6.394, 10.911], [2.502, 4.258, 5.489], [5.231, 5.897, 5.711], [8.662, 7.737, 9.8], [8.607, 4.598, 11.803], [0.892, 1.212, 9.24], [1.892, 6.64, 9.281], [6.244, 7.28, 11.456], [9.254, 2.435, 13.805], [6.396, 6.218, 6.855], [5.617, 1.858, 15.042], [6.425, 4.864, 7.792], [9.197, 1.808, 7.881], [6.084, 8.161, 12.808], [5.918, 7.503, 7.711], [6.14, 3.351, 7.215], [2.119, 2.193, 7.166], [5.834, 2.175, 8.285], [3.078, 2.852, 9.692], [3.899, 4.96, 6.138], [5.088, 1.198, 13.682], [10.445, 3.09, 5.907], [4.702, 3.563, 6.466], [-0.077, 8.089, 14.181], [2.774, 1.644, 11.922], [0.583, 5.232, 11.156], [10.441, 2.906, 12.636], [4.839, 7.641, 15.05], [3.876, 2.307, 11.038], [6.109, 3.382, 14.852], [9.149, 0.638, 10.289], [7.493, 2.953, 6.333], [2.498, 5.139, 16.232], [7.73, 6.987, 10.909], [9.925, 8.535, 10.379], [0.393, 3.811, 18.664], [9.209, 6.753, 8.699], [0.376, 6.528, 6.881], [5.028, 0.92, 8.949], [5.906, 9.715, 17.005], [9.854, 1.72, 9.364], [5.696, 10.062, 8.449], [9.309, 6.097, 7.251], [1.32, 4.409, 7.862], [0.93, 8.751, 13.072], [7.262, 10.512, 22.533], [7.019, 0.887, 15.321], [2.009, 2.776, 24.298], [5.513, 4.148, 22.823], [7.201, 8.893, 14.866], [7.224, 0.98, 18.63], [3.764, 6.731, 23.926], [2.002, 6.596, 20.596], [2.012, 4.146, 22.825], [5.532, 10.298, 18.916], [9.012, 9.398, 22.826], [5.562, 1.358, 20.411], [5.515, 5.586, 24.349], [7.274, 2.494, 20.028], [0.311, 7.817, 20.205], [7.261, 7.986, 22.342], [0.264, 6.733, 23.926], [0.259, 7.985, 22.341], [9.012, 8.027, 24.299], [5.475, 6.588, 20.431], [2.154, 10.252, 18.81], [5.514, 0.336, 24.348], [1.997, 5.16, 19.146], [5.427, 5.541, 16.959], [5.489, 3.832, 20.563], [8.978, 3.875, 20.599], [2.009, 8.026, 24.301], [1.099, 5.22, 14.082], [2.011, 9.397, 22.827], [7.264, 6.732, 23.925], [3.757, 7.985, 22.342], [1.573, 7.892, 16.386], [0.262, 1.483, 23.923], [0.262, 10.51, 22.535], [0.25, 2.626, 20.278], [2.332, 2.909, 14.847], [1.808, 1.372, 20.037], [9.154, 5.523, 16.844], [0.258, 2.734, 22.339], [7.264, 8.952, 18.947], [7.323, 6.203, 18.809], [9.148, 5.236, 18.84], [7.302, 7.569, 20.314], [9.012, 0.336, 24.349], [3.756, 2.734, 22.34], [5.544, 5.173, 18.884], [0.264, 5.262, 22.536], [2.013, 0.335, 24.35], [2.029, 3.88, 20.739], [5.51, 2.778, 24.294], [9.147, 6.617, 20.419], [3.764, 7.722, 20.261], [2.015, 5.584, 24.351], [3.763, 1.484, 23.924], [9.009, 2.778, 24.295], [3.762, 5.261, 22.536], [5.51, 8.027, 24.297], [9.012, 4.148, 22.823], [7.241, 3.766, 18.441], [7.263, 1.484, 23.922], [3.762, 10.51, 22.536], [1.648, 0.591, 17.028], [3.709, 8.898, 18.548], [5.512, 9.398, 22.825], [3.821, 2.418, 20.221], [7.258, 2.737, 22.339], [3.553, 3.682, 18.642], [8.83, 10.182, 18.901], [9.013, 5.586, 24.349], [9.085, 9.136, 20.695], [7.263, 5.263, 22.533], [0.246, 9.329, 18.66], [9.24, 1.372, 19.972], [7.258, 4.731, 16.115], [3.656, 6.278, 18.718], [3.816, 0.997, 18.684], [3.647, 7.078, 16.628], [2.046, 9.143, 20.638], [6.822, 0.081, 13.152], [10.081, 1.262, 14.57], [7.029, 6.152, 14.421], [4.7, 1.784, 16.331], [0.258, 6.371, 15.586], [0.457, 9.668, 15.878], [8.731, 9.896, 16.783], [7.926, 1.968, 12.945], [2.896, 2.406, 16.921], [5.37, 9.141, 20.665], [1.82, 9.737, 14.058], [0.419, 6.398, 18.658], [1.521, 1.342, 13.466], [7.054, 4.129, 13.007]]}, "notes_on_the_results": {"known_limit": "Where our DFT code holds a lanthanide's 4f shell in the core, it uses pslibrary's PAW files with an added f projector. That projector was set by agreement with VASP, so a repeat in VASP isn't wholly independent. "}, "run_times": ["melt and quench of 2 cells with the learned potential PET-MAD, 64 runs (164 atoms): 2,026 to 4,630 s each on 4 vCPUs (AMD EPYC, Intel Xeon).", "r²SCAN relaxation in our DFT code, 127 runs (164 atoms): 117 to 1,345 s each on 16 vCPUs (AMD EPYC, Intel Xeon).", "HSE06 single point in our DFT code, 4 runs (164 atoms): 503 to 930 s each on 16 vCPUs (AMD EPYC, Intel Xeon)."]}